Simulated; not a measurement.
{"formula": "CuScO2", "space_group": "R-3m", "property": "vacancy", "of": {"defect": "Cu vacancy", "charge": 0}, "method": {"name": "r²SCAN supercell, relaxed in a fixed cell", "program": "dft", "known_error": "In 25 pure metals the vacancy's energy was 0.3 eV from the measured one on average and up to 1.1 eV off, and five vacancies other than O's in compounds with a gap were 0.2 to 1.1 eV too low; no alloy or metallic compound was checked, and of magnetic compounds only two oxides, whose O vacancies were 0.3 and 0.9 eV too high."}, "notes": ["It is in a supercell of 100 atoms that repeats every 10.9 Å.", "This functional tends to spread holes that may really be localised, with a distortion and a deep level, and no starting structure was made to localise one.", "Only the neutral defect was calculated, though in a crystal with a gap a charged one may cost less.", "The remaining notes are on the crystal's structure and ground state.", "r²SCAN binds monovalent Cu in oxides too weakly against divalent Cu and the metal, by about 0.1 eV for each Cu atom in our test against measurement. So it makes Cu₂O unstable against CuO and Cu, though the real one is stable.", "r²SCAN puts Cu's and Ag's filled d levels too high, so such a compound's gap is typically 0.8 to 1.5 eV too narrow, and can close."], "caution": "Some of these results are doubtful; see the notes after them.", "structure": {"cell": {"a": 3.216, "c": 17.031}, "sites": [["Cu", "3a", 0, 0, 0], ["Sc", "3b", 0, 0, 0.5], ["O", "6c", 0, 0, 0.107]], "relaxed_in": "r²SCAN", "starting_structure": "a measured one from the Crystallography Open Database"}, "values": {"formation_energy_with_its_atom_put_in_its_element_eV": 1.23, "the_same_with_no_atom_moved_eV": 1.76, "element_as": "fcc Cu (space group Fm-3m)", "change_of_net_moment_muB": 1.0}, "ground_state": {"method": "r²SCAN", "program": "dft", "energy_above_hull_meV_per_atom": 12, "magnetic_order": "none"}, "notes_on_the_results": {"notes": ["Relaxing moves the nearest atoms: 2 O by 0.07 Å outwards on average.", "The crystal's gap in r²SCAN is 2.47 eV, and the vacancy leaves 1.0 holes in the valence band or near it.", "A learned potential (PET-OMat) gave DFT its first guess, and found no other low minimum by pushing the atoms around this vacancy.", "The crystal lies above a mixture that has elemental Cu, so Cu's chemical potential in it may be above the element's, which would raise the energy by as much."]}, "run_times": {"this_property": ["The learned potential PET-OMat, relaxations of a supercell with a vacancy (99 atoms, 1 defect position): 92 s on 16 vCPUs (AMD EPYC).", "r²SCAN relaxation in a fixed cell, 3 runs (2×2×2 k-mesh): from 26 s (100 atoms, 4 steps) to 43 s (99 atoms, spin-polarised, 2 steps) on 16 vCPUs (AMD EPYC), summing to 99 s.", "r²SCAN single point, 4 runs (99 atoms, spin-polarised): from 37 s (2×2×2 k-mesh) to 54 s (3×3×3 k-mesh) on 16 vCPUs (AMD EPYC), summing to 3.2 min.", "r²SCAN single point, 2 runs (4 atoms): 4 s (200 k-points) and 5 s (675 k-points) on 4 vCPUs (AMD EPYC).", "Together these used 1.7 vCPU-hours.", "Its runs, timed or not, include those on the perfect crystal, but not any shared ones behind its element's energy."]}}